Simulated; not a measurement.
{"formula": "InVF6", "space_group": "P-31c", "property": "effective masses", "method": {"name": "r²SCAN+U without spin–orbit coupling or phonons, as the bare bands' conductivity masses, averaged over each edge's carriers at 300 K", "program": "The DFT code and BoltzTraP2 26.3.1"}, "notes": ["A carrier's mass is the harmonic mean over directions.", "The distance to the next band is the least at one k-point, among the states within 0.1 eV of the edge.", "A density-of-states mass is that of one band with both spins which would hold as many carriers.", "Spin–orbit coupling on its heavy atoms can change the masses markedly.", "The moments are held in their order, which a real crystal may have lost at 300 K. Another order, even of nearly the same energy, can halve or double a heavy mass.", "Values are capped at 50 mₑ. A heavier mass is only rough, and the interpolation's noise can make it far too light.", "These masses can depend strongly on the U, and with the same U two codes differed by a quarter in one of our tests. Real carriers in such a crystal may hop as small polarons, which are left out.", "The remaining notes are on the crystal's structure and ground state.", "In our tests on five chlorides and bromides, the gap in r²SCAN with a U was up to 1.5 eV too narrow. We have tested no fluoride, whose gap may be several eV too narrow.", "r²SCAN+U can choose the wrong magnetic order, or give one to a crystal that really has none."], "caution": "Some of these results are doubtful; see the notes after them.", "structure": {"cell": {"a": 5.061, "c": 9.472}, "sites": [["In", "2c", "1/3", "2/3", 0.25], ["V", "2b", 0, 0, 0], ["F", "12i", 0.0181, 0.3201, 0.1202]], "relaxed_in": "r²SCAN+U (U = 1 eV on V)", "starting_structure": "a calculated one from the Alexandria database"}, "values": {"electron_mass_mₑ": 31, "electron_masses_by_direction_mₑ": {"in the ab plane": "over 50", "along c": 11}, "electron_density_of_states_mass_mₑ": 22, "effective_density_of_conduction_states_at_300_K_per_cm3": 2.5e+21, "conduction_bottom_at": "M", "distance_to_the_next_conduction_band_of_its_spin_eV": 0.0, "distance_to_the_conduction_bottom_of_the_other_spin_eV": 1.22, "hole_mass_mₑ": 31, "hole_masses_by_direction_mₑ": {"in the ab plane": 26, "along c": "over 50"}, "hole_density_of_states_mass_mₑ": 24, "effective_density_of_valence_states_at_300_K_per_cm3": 2.9e+21, "valence_top_at": "Γ", "distance_to_the_next_valence_band_of_its_spin_eV": 0.0, "distance_to_the_valence_top_of_the_other_spin_eV": "over 3"}, "ground_state": {"method": "r²SCAN+U", "program": "dft", "energy_above_hull_meV_per_atom": 7, "magnetic_order": "ferromagnetic", "kind_of_order_is_decided_in_this_method": false}, "notes_on_the_results": {"notes": ["Electrons, whose edge lies at M: 990 mₑ in the ab plane and 10.7 along c, with a harmonic mean of 31.4. Their density-of-states mass, that of one band with both spins which would hold as many carriers as all their valleys do, is 21.5 mₑ. At the edge's own wavevector, the next band of its spin lies 0.10 eV higher. Among the states within 0.1 eV of the edge, that vertical distance falls to zero. The other spin's edge lies about 1.22 eV higher.", "Holes, whose edge lies at Γ: 25.5 mₑ in the ab plane and 54 along c, with a harmonic mean of 30.9. Their density-of-states mass, that of one band with both spins which would hold as many carriers as all their valleys do, is 23.8 mₑ. Two bands of one spin meet at the edge, to within 5 meV. The other spin's edge lies about 3.35 eV lower.", "The gap of these bands, 1.85 eV, is well under HSE06's, 3.69, but HSE06 can overstate the gaps of such compounds, so either may be the nearer.", "The interpolation failed our checks on a uniform k-mesh of 320 points, so these masses are from one of 726, with any finer points near the band edges.", "A check of the slopes at some points suggests that the interpolation makes the electrons about 7% too light.", "The remaining notes are on the crystal's structure and ground state.", "The magnetic order is undecided, since the lowest states are too close to rank with confidence."], "on_the_method": {"known_error": "We have no test on magnets or on bands as narrow as its electrons' and holes', whose masses depend strongly on the functional and the U, and whose real carriers often hop as small polarons."}}, "run_times": {"this_property": ["r²SCAN+U single point with band energies, 9 runs (16 atoms, 256 k-points, spin-polarised): from 13 s (bands at 50 k-points) to 33 s (bands at 320 k-points) on 16 vCPUs (AMD EPYC), summing to 3.7 min.", "BoltzTraP2, band interpolation and Boltzmann transport, 2 runs (16 atoms, 6 bands): 6 s (50 irreducible k-points) and 16 s (845 irreducible k-points) on 4 vCPUs.", "Together these used 61 vCPU-minutes."]}}